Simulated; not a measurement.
{"material": "amorphous Hf₀.₇Mg₀.₃O₁.₂₄N₀.₃₁ on SiGe", "family": "amorphous insulators on silicon, germanium and other cubic channels", "design": {"channel": "SiGe", "host": "Hf", "guest": "Mg", "share": 0.3, "nitrogen": 0.2}, "what": "one cell of amorphous Hf₀.₇Mg₀.₃O₁.₂₄N₀.₃₁", "formula": "Hf30Mg13N14O52", "method": "Quenched from the melt with the learned potential PET-MAD, which also gave the vibrations, and relaxed with its cell in r²SCAN (our DFT code). The gap with vibrations is from one snapshot, so its difference from the gap at rest is noisy. A gap is at Γ. It passes over one filled level for every 20 anions, and up to as many empty ones that are spread over fewer than ten atoms. The optical permittivity is from r²SCAN in VASP.", "check_against_measurements": {"summary": "This method failed its check, against internal photoemission from one group on 12 channels and photoemission from seven groups on silicon. Between channels, a change in the insulator's conduction edge over the channel's valence edge was 0.68 eV off (root mean square), where 0.5 was allowed and predicting no change gives 0.70. A change of insulator was 0.69 eV off for electrons, against 0.64, and 0.87 for holes, against 0.92. Without silica, both were about twice as far off as predicting no change. Against internal photoemission, the conduction edges of insulators other than silica lay 0.5 eV too low on silicon, on average, and 0.5 eV too high on germanium. Barriers for holes were 0.7 eV too high on average, and Al₂O₃'s and HfO₂'s on silicon 0.9 to 2.3 eV too high. Nine of the alloy channels weren't compared, SiGe among them. The channel's gap, which the barrier for electrons subtracts, is unchecked, as are the density, the permittivity and the bonds.", "properties": {}}, "caveats": ["By our own rule, a cell is partly crystallised if its cations' strongest Bragg peak is over half a perfect crystal's. Glassy ones have 0.15 to 0.4 of it, and some lie between.", "The hybrid's gaps of these glasses can miss those of real films by about 2 eV either way. Silica's is 9.9 eV against a measured 8.9 (Afanas'ev and Stesmans, 2000)."], "quench_ps": 13.8, "partly_crystallised": false, "density_g_cm3": 8.284, "optical_permittivity_zz": 4.443, "gap_ev": {"r2scan": 3.597, "hse06": 4.403, "dielectric_dependent_pbe0": 4.941, "dielectric_dependent_pbe0_with_vibrations": 4.727}, "cations": {"Hf": {"anions_around": 6.3, "median_bond_angstrom": 2.135}, "Mg": {"anions_around": 4.923, "median_bond_angstrom": 2.063}}, "largest_force_left_ev_angstrom": 0.055, "structure_from_learned_potential": {"lattice_angstrom": [[11.048, 0.0, 0.0], [0.0, 11.048, 0.0], [0.0, 0.0, 11.048]], "sites_fractional": [["Hf", 0.7341, 0.1055, 0.3903], ["O", 0.9407, 0.4452, 0.5977], ["Hf", 0.5186, 0.5057, 0.5558], ["O", 0.8048, 0.8651, 0.6962], ["O", 0.2502, 0.3038, 0.8411], ["O", 0.2705, 0.1687, 0.1446], ["O", 0.8959, 0.8705, 0.9601], ["O", 0.1713, 0.541, 0.6167], ["O", 0.6992, 0.4675, 0.5785], ["Hf", 0.9383, 0.2863, 0.7257], ["O", 0.1527, 0.5502, 0.8662], ["O", 0.5809, 0.0687, 0.3133], ["O", 0.7569, 0.3141, 0.7524], ["O", 0.0898, 0.7602, 0.7636], ["Hf", 0.6635, 0.2623, 0.9218], ["Hf", 0.7228, 0.6961, 0.2398], ["O", 0.3341, 0.7326, 0.7025], ["O", 0.4117, 0.8521, 0.9068], ["Hf", 0.1848, 0.0164, 0.0951], ["Hf", 0.4305, 0.29, 0.7536], ["Mg", 0.3591, 0.3049, 0.0517], ["O", 0.9896, 0.4153, 0.3701], ["O", 0.8891, 0.8022, 0.2202], ["O", 0.6868, 0.8404, 0.3939], ["O", 0.8038, 0.6379, 0.4098], ["O", 0.1236, 0.9935, 0.5722], ["O", 0.6712, 0.0905, 0.5628], ["Hf", 0.442, 0.0868, 0.2087], ["O", 0.9588, 0.7179, 0.5854], ["Mg", 0.7618, 0.7549, 0.8859], ["O", 0.3482, 0.9253, 0.1823], ["O", 0.7379, 0.2861, 0.1039], ["N", 0.7609, 0.4969, 0.2386], ["O", 0.6154, 0.6477, 0.8475], ["Hf", 0.013, 0.5947, 0.7307], ["Mg", 0.9929, 0.1117, 0.5316], ["Hf", 0.6252, 0.3582, 0.2433], ["O", 0.9288, 0.1326, 0.3645], ["O", 0.6604, 0.9098, 0.889], ["O", 0.272, 0.047, 0.9299], ["O", 0.4391, 0.4841, 0.7198], ["Hf", 0.9469, 0.9558, 0.3025], ["O", 0.003, 0.5583, 0.0487], ["Hf", 0.9748, 0.7398, 0.0711], ["Mg", 0.2962, 0.5695, 0.7705], ["N", 0.5781, 0.1594, 0.7895], ["N", 0.728, 0.2873, 0.3932], ["O", 0.9624, 0.4288, 0.8364], ["N", 0.8985, 0.0899, 0.711], ["Hf", 0.4517, 0.0282, 0.8667], ["Hf", 0.6853, 0.9793, 0.06], ["N", 0.355, 0.1182, 0.7077], ["Mg", 0.2968, 0.2735, 0.3001], ["Hf", 0.502, 0.7634, 0.7582], ["Hf", 0.8351, 0.4718, 0.0716], ["N", 0.2244, 0.4316, 0.0886], ["O", 0.2211, 0.7936, 0.4197], ["Hf", 0.1133, 0.4058, 0.5105], ["Mg", 0.2183, 0.8454, 0.8631], ["O", 0.9818, 0.3484, 0.1132], ["Hf", 0.1087, 0.3878, 0.9462], ["N", 0.4009, 0.6216, 0.4621], ["O", 0.8553, 0.6364, 0.7954], ["Hf", 0.7126, 0.0272, 0.7442], ["Mg", 0.2401, 0.6095, 0.0235], ["N", 0.1284, 0.9618, 0.2795], ["N", 0.6015, 0.7056, 0.5926], ["O", 0.3303, 0.1219, 0.3766], ["Hf", 0.5133, 0.7753, 0.445], ["Hf", 0.1852, 0.1419, 0.7562], ["O", 0.7995, 0.0393, 0.2066], ["O", 0.5224, 0.4962, 0.1389], ["Hf", 0.2443, 0.9761, 0.4376], ["O", 0.5292, 0.4407, 0.3788], ["O", 0.4155, 0.9243, 0.4841], ["O", 0.7796, 0.105, 0.9327], ["Hf", 0.9939, 0.8838, 0.6637], ["Hf", 0.7789, 0.7675, 0.5355], ["Mg", 0.7433, 0.5063, 0.7612], ["Hf", 0.098, 0.4696, 0.2202], ["Hf", 0.9517, 0.044, 0.9062], ["Hf", 0.5303, 0.52, 0.9601], ["O", 0.3373, 0.6757, 0.1724], ["O", 0.6242, 0.8242, 0.1243], ["N", 0.0956, 0.2497, 0.6128], ["Mg", 0.2549, 0.6838, 0.5493], ["Hf", 0.2053, 0.7837, 0.2376], ["O", 0.0373, 0.2153, 0.8758], ["N", 0.5315, 0.0757, 0.041], ["Hf", 0.4026, 0.5439, 0.2946], ["N", 0.1488, 0.8174, 0.0497], ["N", 0.2327, 0.4326, 0.3559], ["O", 0.7123, 0.4488, 0.9359], ["O", 0.7923, 0.6586, 0.0599], ["Hf", 0.8199, 0.4575, 0.4285], ["Mg", 0.4474, 0.8012, 0.0839], ["O", 0.9026, 0.9259, 0.4774], ["O", 0.0125, 0.077, 0.0791], ["O", 0.0931, 0.9786, 0.8075], ["Mg", 0.8971, 0.1982, 0.1703], ["O", 0.0846, 0.6516, 0.238], ["O", 0.533, 0.9372, 0.7072], ["Mg", 0.4834, 0.0624, 0.5809], ["Mg", 0.6693, 0.2775, 0.5937], ["O", 0.5483, 0.6778, 0.291], ["O", 0.4585, 0.2748, 0.2094], ["O", 0.499, 0.3111, 0.5854], ["O", 0.3852, 0.6178, 0.9276], ["N", 0.4925, 0.3423, 0.928]]}, "structure_after_r2scan": {"lattice_angstrom": [[11.278, -0.196, 0.055], [-0.196, 10.974, 0.235], [0.055, 0.235, 10.858]], "sites_fractional": [["Hf", 0.7369, 0.0842, 0.3973], ["O", 0.944, 0.4442, 0.6027], ["Hf", 0.5288, 0.5143, 0.557], ["O", 0.7924, 0.8603, 0.6942], ["O", 0.2542, 0.304, 0.8545], ["O", 0.2815, 0.1664, 0.1225], ["O", 0.9039, 0.8611, 0.9484], ["O", 0.168, 0.5403, 0.6188], ["O", 0.7078, 0.476, 0.5853], ["Hf", 0.9393, 0.2827, 0.7285], ["O", 0.1531, 0.5514, 0.8681], ["O", 0.5927, 0.1336, 0.3028], ["O", 0.7632, 0.3028, 0.755], ["O", 0.0876, 0.7638, 0.7512], ["Hf", 0.6578, 0.2536, 0.9303], ["Hf", 0.6977, 0.6634, 0.2211], ["O", 0.333, 0.7303, 0.7014], ["O", 0.4218, 0.8417, 0.9281], ["Hf", 0.1871, 0.0097, 0.0977], ["Hf", 0.4399, 0.2883, 0.7504], ["Mg", 0.3501, 0.3115, 0.0279], ["O", 0.9899, 0.4195, 0.3747], ["O", 0.8849, 0.7987, 0.218], ["O", 0.657, 0.8885, 0.4211], ["O", 0.7656, 0.6473, 0.3989], ["O", 0.1083, 0.9842, 0.552], ["O", 0.6679, 0.0907, 0.5697], ["Hf", 0.4404, 0.1032, 0.2102], ["O", 0.9419, 0.7201, 0.579], ["Mg", 0.7658, 0.7544, 0.877], ["O", 0.3533, 0.9312, 0.1897], ["O", 0.7398, 0.2788, 0.1111], ["N", 0.7705, 0.4802, 0.2405], ["O", 0.6226, 0.6462, 0.8413], ["Hf", 0.0125, 0.5952, 0.7287], ["Mg", 0.995, 0.1176, 0.5233], ["Hf", 0.6343, 0.3324, 0.2663], ["O", 0.9301, 0.1326, 0.3525], ["O", 0.6665, 0.9079, 0.8914], ["O", 0.2699, 0.0283, 0.9244], ["O", 0.4321, 0.4776, 0.7097], ["Hf", 0.948, 0.9533, 0.2903], ["O", 0.0043, 0.5555, 0.0576], ["Hf", 0.9714, 0.7357, 0.0748], ["Mg", 0.2948, 0.5566, 0.7669], ["N", 0.5771, 0.1546, 0.7931], ["N", 0.7459, 0.2856, 0.4132], ["O", 0.9611, 0.4244, 0.8427], ["N", 0.8966, 0.0849, 0.709], ["Hf", 0.4497, 0.0201, 0.8727], ["Hf", 0.6858, 0.9786, 0.0608], ["N", 0.3532, 0.1235, 0.7079], ["Mg", 0.2813, 0.2869, 0.2675], ["Hf", 0.4927, 0.7562, 0.7724], ["Hf", 0.8377, 0.4612, 0.0695], ["N", 0.2219, 0.4259, 0.093], ["O", 0.2655, 0.7976, 0.416], ["Hf", 0.1148, 0.4074, 0.51], ["Mg", 0.2006, 0.8513, 0.863], ["O", 0.9839, 0.3409, 0.113], ["Hf", 0.1054, 0.3844, 0.952], ["N", 0.3991, 0.6091, 0.4644], ["O", 0.8627, 0.6324, 0.8025], ["Hf", 0.714, 0.0278, 0.7456], ["Mg", 0.2535, 0.6067, 0.0179], ["N", 0.1297, 0.9465, 0.2812], ["N", 0.5853, 0.7087, 0.5919], ["O", 0.3117, 0.1358, 0.3586], ["Hf", 0.4905, 0.7905, 0.4498], ["Hf", 0.1898, 0.148, 0.7641], ["O", 0.7932, 0.0303, 0.2084], ["O", 0.5569, 0.5451, 0.1388], ["Hf", 0.245, 0.9817, 0.4325], ["O", 0.5502, 0.4547, 0.3744], ["O", 0.42, 0.9567, 0.4766], ["O", 0.7859, 0.1034, 0.937], ["Hf", 0.9816, 0.882, 0.6583], ["Hf", 0.7569, 0.7757, 0.5289], ["Mg", 0.7591, 0.4953, 0.7615], ["Hf", 0.0924, 0.4711, 0.2218], ["Hf", 0.9516, 0.0388, 0.9071], ["Hf", 0.5444, 0.5217, 0.96], ["O", 0.3326, 0.6678, 0.171], ["O", 0.6349, 0.8152, 0.1178], ["N", 0.0975, 0.2478, 0.6163], ["Mg", 0.2588, 0.6784, 0.5494], ["Hf", 0.207, 0.7753, 0.2398], ["O", 0.0383, 0.2119, 0.8804], ["N", 0.5373, 0.0777, 0.0441], ["Hf", 0.4096, 0.5416, 0.299], ["N", 0.1484, 0.8155, 0.0517], ["N", 0.2305, 0.4354, 0.3554], ["O", 0.7151, 0.4407, 0.9344], ["O", 0.795, 0.6476, 0.0535], ["Hf", 0.8216, 0.4632, 0.4303], ["Mg", 0.4579, 0.7982, 0.1128], ["O", 0.8794, 0.9327, 0.4657], ["O", 0.0127, 0.0608, 0.089], ["O", 0.0882, 0.9839, 0.8011], ["Mg", 0.8938, 0.1929, 0.1726], ["O", 0.0788, 0.6515, 0.2514], ["O", 0.5206, 0.9331, 0.7173], ["Mg", 0.4874, 0.0703, 0.5923], ["Mg", 0.6781, 0.278, 0.5938], ["O", 0.5292, 0.7108, 0.291], ["O", 0.4532, 0.2989, 0.2033], ["O", 0.5132, 0.3103, 0.584], ["O", 0.3953, 0.6031, 0.9149], ["N", 0.4993, 0.3429, 0.928]]}, "run_times": ["r²SCAN and HSE06 on the channel's crystal in our DFT code (8 atoms): 40 s on 16 vCPUs (AMD EPYC).", "melt, quench and vibrations of the glass with PET-MAD, 6 runs (109 atoms): 2,647 to 2,708 s each on 4 vCPUs (AMD EPYC).", "r²SCAN relaxation of the glass in our DFT code, 6 runs (109 atoms): 307 to 962 s each on 16 vCPUs (AMD EPYC, Intel Xeon).", "levels of the glass in our DFT code, once with HSE06 and twice with dielectric-dependent PBE0, 6 runs (109 atoms): 606 to 1,648 s each on 16 vCPUs (AMD EPYC, Intel Xeon).", "melt and quench of the insulator on the channel with PET-MAD, 10 runs (230 atoms): 493 to 1,483 s each on 16 vCPUs (AMD EPYC, Intel Xeon).", "r²SCAN relaxation of the stack in our DFT code, 10 runs (230 atoms): 361 to 1,112 s each on 16 vCPUs (AMD EPYC, Intel Xeon)."]}